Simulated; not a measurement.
{"formula": "Mg8GaSn2", "space_group": "C2/m", "property": "plasma frequency and Fermi velocity", "method": {"name": "r²SCAN", "program": "The DFT code and BoltzTraP2 26.3.1", "known_error": "In our tests on 28 metals, its plasma frequencies missed the measured ones by 13% in the median and were mostly too high, most of all in the magnets Fe and FeSn, at 1.7 and 2.6 times the measured."}, "notes": ["BoltzTraP2 interpolated the bands from 1978 irreducible k-points. The sums over the Fermi surface are at 300 K, without spin–orbit coupling. The plasma frequency is Drude's, unscreened. All electrons are taken to have one mean free path λ, which isn't calculated. Correlations that make electrons heavier are left out."], "structure": {"cell": {"a": 16.115, "b": 4.735, "c": 7.007, "beta": 113.3}, "sites": [["Mg", "4i", 0.0863, 0, 0.4371], ["Mg", "4i", 0.16, 0, 0.9295], ["Mg", "4i", 0.3168, 0, 0.7425], ["Mg", "4i", 0.4757, 0, 0.2004], ["Ga", "2a", 0, 0, 0], ["Sn", "4i", 0.3196, 0, 0.3242]], "relaxed_in": "r²SCAN", "starting_structure": "a calculated one from the Alexandria database"}, "values": {"plasma_frequency_eV": 5.63, "rms_fermi_velocity_1e5_m_per_s": 8.88, "resistivity_times_mean_free_path_1e-16_ohm_m2": 14.5, "lowest_plasma_frequency_eV": 5.21, "highest_plasma_frequency_eV": 6.01, "resistivity_times_mean_free_path_along_best_axis_1e-16_ohm_m2": 13.2, "resistivity_times_mean_free_path_along_worst_axis_1e-16_ohm_m2": 16.0}, "ground_state": {"method": "r²SCAN", "program": "dft", "energy_above_hull_meV_per_atom": 99, "magnetic_order": "none"}, "notes_on_the_results": {"notes": ["The plasma frequency is 6.01 eV along b, 5.63 at 21° from [101] and 5.21 at 23° from c, with a root mean square of 5.63. On their own k-mesh, these sums have 0.34 states per eV and atom at the Fermi level.", "The resistivity times λ is 13.2 × 10⁻¹⁶ Ω m² along b, 14.4 at 27° from [101] and 16.0 at 18° from [10−1], with a harmonic mean of 14.5."]}, "run_times": {"this_property": ["r²SCAN single point with band energies, 7 runs (11 atoms, 192 k-points): from 7 s (bands at 257 k-points) to 42 s (bands at 1,978 k-points) on 16 vCPUs (AMD EPYC), summing to 2.0 min.", "BoltzTraP2, band interpolation and Boltzmann transport, 4 runs (11 atoms, 6 bands): from 6 s (94 irreducible k-points) to 23 s (1,978 irreducible k-points) on 4 vCPUs (AMD EPYC), summing to 49 s.", "Together these used 36 vCPU-minutes."]}}